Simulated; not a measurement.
{"formula": "CuZnF4", "space_group": "Cmmm", "property": "Bader charges", "method": {"name": "r²SCAN+U (U = 3 eV on Cu), with Bader's analysis of the density", "program": "our DFT code", "known_error": "In our tests on over 100 crystals, our DFT code's and VASP's mean charges of an element differed by 0.01 e in the median, and by about 0.3 e at most, in perchlorates, where our DFT code's match a calculation with all the electrons."}, "notes": ["A Bader charge is not an oxidation state: in a salt it's usually smaller, and in an alloy it also counts how the atoms share the space.", "Our own script averages the atoms' charges, and gives any maximum of the density on a bond between two like atoms of a non-metal or metalloid to those atoms.", "The remaining notes are on the crystal's structure and ground state.", "In our tests on five chlorides and bromides, the gap in r²SCAN with a U was up to 1.5 eV too narrow. We have tested no fluoride, whose gap may be several eV too narrow.", "r²SCAN+U can choose the wrong magnetic order, or give one to a crystal that really has none."], "structure": {"cell": {"a": 6.573, "b": 6.41, "c": 3.222}, "sites": [["Cu", "2a", 0, 0, 0], ["Zn", "2c", 0.5, 0, 0.5], ["F", "4h", 0.2018, 0, 0.5], ["F", "4i", 0, 0.2961, 0]], "relaxed_in": "r²SCAN+U (U = 3 eV on Cu)", "starting_structure": "a calculated one from the Open Quantum Materials Database"}, "values": {"mean_charges_e": {"Cu": 1.47, "Zn": 1.54, "F": -0.75}, "mean_basin_volumes_Å3": {"Cu": 8.8, "Zn": 8.7, "F": 12.6}}, "ground_state": {"method": "r²SCAN+U", "program": "our DFT code", "energy_above_hull_meV_per_atom": 14, "magnetic_order": "antiferromagnetic"}, "run_times": {"this_property": ["Our DFT code, r²SCAN+U single point with Bader charges (12 atoms, 256 k-points, spin-polarised): 22 s on 16 vCPUs (AMD EPYC)."]}}